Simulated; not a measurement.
{"formula": "V3WMo4", "space_group": "P4/mmm", "property": "plasma frequency and Fermi velocity", "method": {"name": "r²SCAN", "program": "The DFT code and BoltzTraP2 26.3.1", "known_error": "In our tests on 28 metals, its plasma frequencies missed the measured ones by 13% in the median and were mostly too high, most of all in the magnets Fe and FeSn, at 1.7 and 2.6 times the measured."}, "notes": ["BoltzTraP2 interpolated the bands from 432 irreducible k-points. The sums over the Fermi surface are at 300 K, without spin–orbit coupling. The plasma frequency is Drude's, unscreened. All electrons are taken to have one mean free path λ, which isn't calculated. Correlations that make electrons heavier are left out."], "values": {"plasma_frequency_eV": 7.27, "rms_fermi_velocity_1e5_m_per_s": 7.62, "resistivity_times_mean_free_path_1e-16_ohm_m2": 7.49, "lowest_plasma_frequency_eV": 7.11, "highest_plasma_frequency_eV": 7.56, "resistivity_times_mean_free_path_along_best_axis_1e-16_ohm_m2": 6.94, "resistivity_times_mean_free_path_along_worst_axis_1e-16_ohm_m2": 7.8}, "structure": {"cell": {"a": 4.367, "c": 6.163}, "sites": [["V", "1a", 0, 0, 0], ["V", "1b", 0, 0, 0.5], ["V", "1c", 0.5, 0.5, 0], ["W", "1d", 0.5, 0.5, 0.5], ["Mo", "4i", 0, 0.5, 0.2471]], "relaxed_in": "r²SCAN", "starting_structure": "a calculated one from the Alexandria database"}, "ground_state": {"method": "r²SCAN", "program": "dft", "energy_above_hull_meV_per_atom": 4, "magnetic_order": "none"}, "notes_on_the_results": {"notes": ["The plasma frequency is 7.11 eV in the ab plane and 7.56 along c, with a root mean square of 7.27. On their own k-mesh, these sums have 0.51 states per eV and atom at the Fermi level.", "The resistivity times λ is 7.80 × 10⁻¹⁶ Ω m² in the ab plane and 6.94 along c, with a harmonic mean of 7.49."]}, "run_times": {"this_property": ["r²SCAN single point with band energies, 2 runs (8 atoms, 392 k-points): 14 s (bands at 75 k-points) and 17 s (bands at 168 k-points) on 4 vCPUs (Intel Xeon).", "r²SCAN single point with band energies, 3 runs (8 atoms, 392 k-points): from 11 s (bands at 432 k-points) to 12 s (bands at 320 k-points) on 16 vCPUs (AMD EPYC), summing to 34 s.", "BoltzTraP2, band interpolation and Boltzmann transport, 3 runs (8 atoms, 8 bands): from 15 s (75 irreducible k-points) to 15 s (432 irreducible k-points) on 4 vCPUs (AMD EPYC), summing to 45 s.", "Together these used 14 vCPU-minutes."]}}